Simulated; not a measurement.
{"step": "Si2Cl6* → 2 SiCl3*", "covered_by": "Cl*, 12 in the cell, or 7.6 a nm²", "face": "IrSi(011)", "about": "Part of a network of reactions for the thermal atomic layer deposition of IrSi on itself. The slab was cut from the crystal at rev-vdW-DF2's lattice (a = 5.556, b = 3.295, c = 6.265 Å), and is 7.4 Å thick, with its lowest 50% of atoms held and Si outermost. In rev-vdW-DF2 it had the lowest surface energy, by only 1 to 3%, of 38 endings of 9 low-index faces that aren't polar, each in its smallest cell, at chemical potentials midway between those of the film's equilibria with its two neighbouring solids. In rev-vdW-DF2's tests of this slab with Cl, CO and an adatom, a finer k-mesh than the energies' moved an energy of adsorption by up to 0.03 eV (1.6%), and more held layers by 0.07 eV (4.1%), where the percentages are of those energies' mean size.", "method": "Plane-wave PAW DFT in our DFT code. rev-vdW-DF2 made the structures and vibrations, from starts that learned potentials proposed, and r²SCAN+rVV10, optB88-vdW and RPBE are single points on those structures. optB88-vdW is close kin to rev-vdW-DF2, so their agreement shows little. RPBE has no dispersion, so it binds large fragments too weakly, to the slab and to each other. A star marks what is adsorbed. Energies are electronic, with no zero-point energy unless they say so. PET-MAD ran with D3 dispersion. The slab is Ir48Si48, with its lowest 48 atoms held, in a cell of 1.57 nm² by 27.5 Å, with a dipole correction. Its k-mesh is 2×2 shifted for structures and 2×2 shifted for energies, which are extrapolated from a Gaussian smearing of 0.2 eV. Each energy had a search for lower electronic states. rev-vdW-DF2's also tested for a magnet, and the other methods have spin only where it found one. In a bond or a structure the slab's atoms are marked (s) and the layer's (l), and z is from the slab's highest atom under the layer alone. Atoms count as bonded within 1.22 times the sum of their covalent radii plus 0.1 Å, and hollows of different stacking aren't told apart. Wavenumbers are with the slab held still, so by the reduced mass the stretch of a bond to one of its atoms is too low, by up to about half where that atom is much the lighter. The layer is held still too, so the stretch of a heavy atom's bond to one of its light atoms can be several times too low. The layer's copies are spectators, and whatever the equation names is added to them. Every structure has that same count, which stay whole on the slab but are arranged anew, and its energy is taken against the layer alone, as its own search arranged it, which needn't be the lowest way. What is added can squeeze the spectators into the rest of a small cell, which can cost more than on a wide face at this coverage. Only a metal atom that is added, bare or in a complex, may bond to spectators, and not if one of its ligands is their like. Any other bond to one counts as another species, and so as another step. Whether such a layer would form, or last at a process's temperature, isn't tested here. Each reactant and product is at its lowest found, in a cell of its own with the whole layer. But Si2Cl6* was sought by landing the free molecule, so a lower form may lie behind a barrier. A path may pass through such a form, and the values still count from the given one.", "the_layer_alone_in_rev-vdW-DF2": {"copies_by_their_bonds": {"Cl to 1 Si": 8, "Cl to 2 Ir": 4}}, "search": "The learned potential PET-MAD began 36 scans and 80 guesses with the bonds half made, tried tops in 48 further arrangements of the spectators, and refined the lowest. DFT tried 1 of its lowest paths, and a lower one may exist. Moves between sites, of the spectators too, are taken to be faster than the step.", "known_errors": ["Against 15 barriers of small molecules on Ru, Rh, Ir and NiAl, derived from measurements (three are those of functionals that match molecular beams, one of them RPBE), the mean absolute error was 0.41 eV (46% of the mean size) in rev-vdW-DF2, 0.50 (55%) in r²SCAN+rVV10, 0.35 (39%) in optB88-vdW and 0.16 (18%) in RPBE. On average rev-vdW-DF2 put the 7 from the gas 0.56 eV (77%) too low, the 5 splittings on the surface 0.29 eV (31%) too low and the 3 recombinations 0.28 eV (22%) too high. In rev-vdW-DF2, 29 differences between them of over 0.2 eV (0.87 on average) were 58% off, and 86% had the right sign. So rev-vdW-DF2 missed our pass mark (0.2 eV and 25%, with differences under 50% off and 85% right in sign). RPBE met it. Trends between faces are barely tested. No measured case had a halogen, a precursor or a large ligand, or was on Mo or a silicide.", "That check is of clean faces. Among spectators only two values were checked, water's binding among O on Ru and CO's barrier to burning among O on Rh (with 0.44 of a layer, against the measured 0.5), and the mean absolute error was 0.18 eV (20% of the mean size) in rev-vdW-DF2, 0.33 (37%) in r²SCAN+rVV10, 0.18 (21%) in optB88-vdW and 0.27 (30%) in RPBE. These are too few for a pass.", "A lower arrangement may exist. A fragment that is no step's reactant has seldom had such a start.", "Of 161 random states and tops on covered faces, a search twice as long from another seed found one lower by over 0.1 eV for 29 (18%), by 1.12 eV at most, and only a higher one for 25. It found one for 1 of the 2 that had none.", "In 14 random cases with no spin in the narrower cells, VASP's r²SCAN+rVV10 gave the saddles' heights over their two ends within 0.008 eV of this program's on average (1.0% of their mean size), and 0.04 eV at worst."], "outcome": "On the lowest proposed path DFT couldn't converge this step's saddle, so the barrier is only an estimate, which may be too high or too low. The top is no stationary point: DFT relaxed it with its reacting coordinates held where PET-MAD's path was highest, and with springs on any other bond within the adsorbate that was about to part. ", "in_rev-vdW-DF2": {"apart": {"Si2Cl6*": "it lies clear of the slab"}, "at_the_top": {"bonds_to_the_slab_Å": {"Si2–Si(s)": [2.57], "Cl6–Si(s)": [2.26], "Cl8–Ir(s)": [2.46, 2.5]}, "own_bonds_Å": {"Cl1–Si2": 2.08, "Si2–Cl3": 2.2, "Si2–Cl4": 2.07, "Cl3–Si5": 2.52, "Si5–Cl6": 2.32, "Si5–Cl7": 2.08, "Si5–Cl8": 2.58}, "bader_charge_e": -0.49, "bader_charges_e": {"Cl1": -0.7, "Si2": 1.85, "Cl3": -0.65, "Cl4": -0.68, "Si5": 1.45, "Cl6": -0.68, "Cl7": -0.69, "Cl8": -0.39}, "work_function_eV": {"the_layer_alone": 5.96, "with_it": 5.61}, "wavenumbers_cm-1": "52i 36 56 68 73 78 93 112 115 133 137 146 159 179 202 213 222 246 249 308 407 474 488 519", "to_the_nearest_spectators_Å": ["Cl4–Cl(l) 3.08", "Cl8–Cl(l) 3.13", "Cl6–Cl(l) 3.18"], "structure_Å": "Cl1 0.00 0.00 3.63; Si2 1.84 -0.58 2.84; Cl3 3.25 0.52 4.11; Cl4 2.29 -2.41 3.69; Si5 1.94 2.43 3.12; Cl6 3.97 3.00 2.14; Cl7 1.99 3.82 4.67; Cl8 0.37 2.92 1.13; Si(s) 1.95 -0.34 0.28; Si(s) 3.63 3.00 -0.10; Ir(s) -0.46 3.78 -1.06; Ir(s) 1.64 1.85 -0.69; Cl(l) 3.44 -3.41 1.02; Cl(l) -2.59 2.58 2.08; Cl(l) 2.51 5.64 1.12"}}, "notes": ["The clean face's top is no saddle.", "The two faces' tops are bound in unlike ways, so their difference includes a change of path.", "In RPBE the reactant lies above the free molecule at this structure, so barriers and rates from that state mean little there."], "run_times": ["a search for a fragment's layers with the learned potential PET-MAD (120 atoms): 4,595 s on 16 vCPUs (AMD EPYC).", "anneals by molecular dynamics, and relaxations with a learned potential, and not DFT (108 atoms): 112 s on one shared H100.", "relaxations with a learned potential, and not DFT (108 atoms): 1 s on one shared H100.", "rev-vdW-DF2 relaxation of a slab in our DFT code, 5 runs (108 atoms): 113 to 963 s each on 16 vCPUs (AMD EPYC, Intel Xeon).", "rev-vdW-DF2 single point on a slab in our DFT code, with a search for lower electronic states, 4 runs (108 to 116 atoms): 39 to 763 s each on 16 vCPUs (AMD EPYC, Intel Xeon).", "a search for a fragment's poses with the learned potential PET-MAD (104 atoms): 406 s on 16 vCPUs (AMD EPYC).", "a search for a step's saddles with the learned potential PET-MAD, 2 runs (104 to 116 atoms): 3,184 to 3,505 s each on 16 vCPUs (AMD EPYC).", "a search for a fragment's poses among spectators with the learned potential PET-MAD (116 atoms): 392 s on 16 vCPUs (Intel Xeon).", "rev-vdW-DF2 search for a saddle and its ends in our DFT code, with the learned potential PET-MAD choosing the steps (116 atoms): 6,502 s on 16 vCPUs (Intel Xeon).", "r²SCAN+rVV10 single point on a slab in our DFT code, with a search for lower electronic states, 2 runs (108 to 116 atoms): 232 to 297 s each on 16 vCPUs (Intel Xeon).", "optB88-vdW single point on a slab in our DFT code, with a search for lower electronic states, 2 runs (108 to 116 atoms): 63 to 75 s each on 16 vCPUs (Intel Xeon).", "RPBE single point on a slab in our DFT code, with a search for lower electronic states, 2 runs (108 to 116 atoms): 27 to 81 s each on 16 vCPUs (AMD EPYC, Intel Xeon).", "rev-vdW-DF2 force constants of an adsorbate by finite differences in our DFT code, 2 runs (116 atoms): 1,178 to 1,621 s each on 16 vCPUs (Intel Xeon)."]}